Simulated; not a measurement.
{"formula": "Au2F", "space_group": "C2", "property": "electric field gradients and quadrupole couplings", "method": {"name": "r²SCAN", "program": "dft", "known_error": "These runs use's own PAW data, which differ from the ground state's."}, "notes": ["The gradients are for atoms at rest. Vzz is the tensor's principal value of largest size. A coupling is the size of eQVzz/h, for the isotope's tabulated quadrupole moment Q (Stone, IAEA, INDC(NDS)-0833, 2021).", "Spin–orbit coupling is left out, which can move the gradients at and beside Au. In our tests it moved some heavy elements' by next to nothing, and Bi's in Bi₂Se₃ by over half."], "caution": "Some of these results are doubtful; see the notes after them.", "values": {"sites": {"Au": {"Vzz_1e21_V_per_m2": -12.9, "asymmetry": 0.12, "Vzz_axis": "towards a neighbouring F", "isotope": "197Au", "quadrupole_coupling_size_MHz": 171, "highest_NQR_line_MHz": 85.6}, "F": {"Vzz_1e21_V_per_m2": 19.1, "asymmetry": 0.07}}}, "structure": {"cell": {"a": 5.04, "b": 2.868, "c": 6.902, "beta": 109.41}, "sites": [["Au", "4c", 0.0002, 0, 0.6881], ["F", "2a", 0, 0.0398, 0]], "relaxed_in": "r²SCAN", "starting_structure": "a guess, made by putting other elements into another crystal's structure, and relaxing or resizing it with learned potentials"}, "ground_state": {"method": "r²SCAN", "program": "dft", "energy_above_hull_meV_per_atom": 34, "magnetic_order": "none"}, "notes_on_the_results": {"notes": ["Among the atoms of Au, Vzz lies along 2 different directions.", "By Löwdin's projections in the DFT code, Au's d orbitals hold 9.66 electrons, and dxy + dx²−y² − (dxz + dyz)/2 − dz² is +0.12, with z along the axis of Vzz. These counts move charge from anions to cations, so they compare only between sites with like neighbours, and to about 0.03 electron. A positive imbalance makes Vzz more positive, but uneven p orbitals, which aren't counted, often outweigh it.", "The gradient at Au is less sure than the known error says. Those of linear gold(I) were 11 to 38% too small, and those of square-planar gold(III) up to 1.9 mm/s off, most of all where the measured one is near zero.", "At F, a coarser mesh of k-points may change the gradient by up to a quarter, or by 0.04 × 10²¹ V/m² where it is small.", "The remaining notes are on the crystal's structure and ground state.", "The crystal's relaxation began in space group P1 with 3 atoms in the primitive cell, and ended within 0.03 Å of the higher symmetry of space group C2."]}, "run_times": {"this_property": ["r²SCAN single point with electric field gradients (3 atoms, 21,280 k-points): 3.0 min on 16 vCPUs (Intel Xeon).", "r²SCAN single point with electric field gradients on a coarser k-mesh as a check (3 atoms, 8,400 k-points): 4.3 min on 4 vCPUs (Intel Xeon).", "r²SCAN single point (3 atoms, 4,784 k-points): 27 s on 16 vCPUs (AMD EPYC).", "Together these used 72 vCPU-minutes."]}}